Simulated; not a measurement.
{"formula": "InSn3", "space_group": "P-6m2", "property": "Bader charges", "method": {"name": "r²SCAN, with Bader's analysis of the density", "program": "our DFT code", "known_error": "In our tests on over 100 crystals, our DFT code's and VASP's mean charges of an element differed by 0.01 e in the median, and by about 0.3 e at most, in perchlorates, where our DFT code's match a calculation with all the electrons."}, "notes": ["A Bader charge is not an oxidation state: in a salt it's usually smaller, and in an alloy it also counts how the atoms share the space.", "Our own script averages the atoms' charges, and gives any maximum of the density on a bond between two like atoms of a non-metal or metalloid to those atoms.", "Electrons between the atoms, as in an electride, count as an atom's unless the density has a maximum there.", "The values leave out spin–orbit coupling.", "The remaining notes are on the crystal's structure and ground state.", "r²SCAN puts grey tin, the reference for Sn, about 0.1 eV per atom too far below white tin, the metal (against the real difference in Mehl et al., arXiv:2010.07168). So a metal's formation energy can be about 0.1 eV too high for each Sn atom, as our fit to measured intermetallics also finds, with a wide scatter. That changes its energy above the hull only where elemental Sn is a competing phase."], "caution": "The crystal's structure or ground state is in some doubt; see the notes after the results.", "structure": {"cell": {"a": 3.335, "c": 11.138}, "sites": [["In", "1a", 0, 0, 0], ["Sn", "1b", 0, 0, 0.5], ["Sn", "2h", "1/3", "2/3", 0.25]], "relaxed_in": "r²SCAN", "starting_structure": "a calculated one from the Alexandria database"}, "values": {"mean_charges_e": {"In": 0.07, "Sn": -0.02}, "mean_basin_volumes_Å3": {"In": 25.8, "Sn": 27.2}}, "ground_state": {"method": "r²SCAN", "program": "our DFT code", "energy_above_hull_meV_per_atom": 186, "magnetic_order": "none"}, "notes_on_the_results": {"notes": ["The remaining notes are on the crystal's structure and ground state.", "Another structure of this formula, one from the Materials Project in space group P6_3/mmc, lies 7 meV per atom below the crystal."]}, "run_times": {"this_property": ["Our DFT code, r²SCAN single point with Bader charges (4 atoms, 2,400 k-points): 36 s on 4 vCPUs (Intel Xeon)."]}}